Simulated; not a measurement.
{"title": "On bare anatase TiO₂(101), one Ti atom takes 1 CH₃COO", "sort": "removal by an acid", "process": "A model of a step in thermal atomic layer etching. Materials and reagents are varied systematically, so this pair needn't be a known or workable etch.", "surface": "bare anatase TiO₂(101). The reacting atom is one of the top Ti atoms, chosen for its low coordination. It starts with 5 O as neighbours.", "notation": "Each energy is that of its equation's right side less the left, so it's negative where energy is released. What isn't in square brackets is a gas.", "series": [{"series": "On oxides, a metal atom takes 1 CH₃COO", "what_changes": "the surface", "here": "bare anatase TiO₂(101)"}, {"series": "On bare anatase TiO₂(101), one Ti atom takes 1 of an anionic ligand", "what_changes": "the ligand", "here": "CH₃COO"}, {"series": "On bare anatase TiO₂(101), one Ti atom takes one CH₃COO after another", "what_changes": "their number", "here": 1}], "method": {"slab": "The slab was cut from the bulk crystal, with 4 corrugated layers, of which the lowest is held. Its back is bare and relaxed. For this record DFT relaxed all but the 48 held atoms of the slab's 192 (Ti₆₄O₁₂₈), in a periodic cell of 12.73 by 12.73 Å at 107° (1.55 nm²) that is 32.5 Å high.", "dft": "Plane-wave PAW DFT in our DFT code, with a cutoff of 570 eV (around which the plane waves fade out), the Γ point alone, Gaussian smearing of 0.02 eV and a dipole correction. Each gas is one molecule in a box, at the same cutoff. Structures were converged on r²SCAN+rVV10's own forces, to 0.03 eV/Å unless a doubt says otherwise, by our optimiser, in which a learned potential only chooses the next point. Each energy is then a single point with a search for lower electronic states, magnetic ones included. The values in HSE06-D3(BJ), rev-vdW-DF2, RPBE and ωB97M-V are such single points on r²SCAN+rVV10's structures, and not those methods' own minima or saddles. RPBE has no dispersion term, so can put a state that dispersion binds, as it does a large adsorbed molecule, far too high.", "search": "Each changed surface was searched with the potential PET-MAD-S 1.6, learned from r²SCAN without spin, with D3(BJ) added, in 432 relaxations from random starts, short hot dynamics, ligands placed anew, hops of anions and hops of protons. Only forms in which every ligand is whole and bonded to the reacting atom, and no other metal atom has moved by over 1.6 Å, were counted. Those counts include a deeper search, from new starts and with more moves of anions, for the surface with 1 CH₃COO on its Ti atom and 1 H on its O atoms. Molecules' shapes and spins were searched with the learned potential OrbMol-v2. DFT relaxed the lowest one or few of each, and its own lowest is given. A lower form may exist."}, "known_errors": ["This sort missed our check against whether acetylacetone etches oxide powders continuously, a little or not at all, which tests only an order. Over 9 cases, the energy of an atom's whole removal from one flat face in r²SCAN+rVV10 put 7 of 20 like pairs (35%) in the measured order, where the mark was 75% and chance gives 50%. So these energies alone don't tell which oxides an acid etches. No other acid was tested. Split afterwards, 4 of 6 pairs of one valence were right, but only 3 of the other 14. The likely reason is that these energies lack the entropy of the gas that is used up, and so favour a metal that takes more ligands.", "A search with twice the effort and another seed led DFT to a form of one of the changed surfaces over 0.1 eV lower in 11 of 46 repeated cases (by up to 1.33 eV). Those repeats were made without any deeper search. On halides, slabs with 1.5 to 2.1 times the atoms changed 12 cases' energies by 0.076 eV on average (2.1% of their mean size), and by at most 0.22. VASP, on the same structures and where it found the same total moments, changed 26 cases' energies by 0.035 eV on average (1.3% of their mean size), and by at most 0.18. A finer k-mesh changed 24 cases' energies by 0.007 eV on average (0.2% of their mean size), and by at most 0.08.", "With two or more ligands on the atom, one search alone can miss a far lower form. ", "Molecules and crystals passed our check of the changes between like cases, against measured or tabulated enthalpies, which include the vibrations that these energies lack. r²SCAN+rVV10's mean errors, with their shares of the enthalpies' mean size, were 0.17 eV (5%) for 19 sublimations of halides, 0.10 eV (9%) for 13 gaseous dimers and adducts, 0.31 eV (33%) for 9 gas reactions that each exchange two to four F for Cl (half of it from InF₃ alone) and 0.33 eV (35%) for 4 reactions that form gaseous acetylacetonates. In the first two groups its values mostly lie above the enthalpies. On r²SCAN+rVV10's structures the four shares were 4, 8, 50 and 52% in HSE06-D3(BJ); 11, 10, 39 and 46% in rev-vdW-DF2; 43, 42, 41 and 53% in RPBE; 4, 5, 35 and 24% in ωB97M-V.", "Energies are electronic ones, extrapolated to no smearing, with no zero-point, thermal or entropy terms and no spin–orbit coupling. They hold for this slab and coverage, and the slab's size wasn't varied for this case.", "These are differences between minima. No barrier was calculated, nor any decomposition of the ligands, and each gas is the one written molecule, though some would condense or form larger ones."], "values": [{"quantity": "energy to take up the last ligand from its acid", "definition": "[the starting surface] + CH₃COOH → [the surface with 1 CH₃COO on its Ti atom and 1 H on its O atoms]", "eV": {"r²SCAN+rVV10": -1.47, "HSE06-D3(BJ)": -1.34, "rev-vdW-DF2": -1.18, "RPBE": -0.25, "ωB97M-V": -1.42}, "agreement": "The 4 methods with dispersion agree on the sign, and span 0.29 eV, or 20% of r²SCAN+rVV10's value. RPBE, without dispersion, has the same sign as r²SCAN+rVV10."}], "states": {"about": "All of these are r²SCAN+rVV10's, unless a key names another method. An atom's number is its place in the cell, and a bonded neighbour is any atom within about 1.3 times the sum of the covalent radii. A slab's gap and edges are those of the whole thin slab at its k-points, surface states and underside included, so they aren't the material's own. The dipole is the whole cell's, and is positive where its positive end is on top. Numbers differ from state to state. Positions are those of the reacting atom, its ligands and their bonded neighbours, or of the atoms around a vacancy, with the vacuum along +z.", "each": [{"state": "the starting surface", "formula": "Ti₆₄O₁₂₈", "bonded_neighbours_Å": {"Ti181": "O149 1.77, O189 1.82, O173 1.97, O175 1.97, O164 2.03"}, "bonds_that_tie_it_to_the_surface_Å": {"Ti181": [1.77, 1.82, 1.97, 1.97, 2.03]}, "bader_charges_e": {"Ti181": 2.29}, "gap_eV": {"r²SCAN+rVV10": 2.84, "HSE06-D3(BJ)": 3.98}, "band_edges_from_the_vacuum_eV": {"r²SCAN+rVV10": {"highest_filled": -7.83, "lowest_empty": -4.99}, "HSE06-D3(BJ)": {"highest_filled": -8.55, "lowest_empty": -4.58}}, "dipole_e_Å": 0.01, "positions_Å": "O149 4.03 8.75 16.42; O164 6.37 7.03 17.39; O173 4.08 6.37 18.14; O175 6.32 9.41 18.14; Ti181 4.79 8.19 17.92; O189 3.51 9.14 18.80"}, {"state": "the surface with 1 CH₃COO on its Ti atom and 1 H on its O atoms", "formula": "Ti₆₄C₂H₄O₁₃₀", "other_starts_relaxed_by_dft_lie_higher_by_eV": [0.0, 0.1, 0.54], "bonded_neighbours_Å": {"Ti181": "O189 1.82, O149 1.91, O173 1.97, O175 1.98, O196 2.03, O164 2.12", "H200": "O186 0.97"}, "bonds_that_tie_it_to_the_surface_Å": {"Ti181": [1.82, 1.91, 1.97, 1.98, 2.12]}, "ligands'_bonds_to_metal_atoms_Å": ["CH₃COO: O193–Ti179 2.05, O196–Ti181 2.03"], "rise_from_its_starting_place_Å": 0.22, "bader_charges_e": {"Ti181": 2.35, "O193": -1.25, "O196": -1.24, "sum over the ligands": -0.64}, "gap_eV": {"r²SCAN+rVV10": 2.84, "HSE06-D3(BJ)": 3.98}, "band_edges_from_the_vacuum_eV": {"r²SCAN+rVV10": {"highest_filled": -7.4, "lowest_empty": -4.56}, "HSE06-D3(BJ)": {"highest_filled": -8.15, "lowest_empty": -4.17}}, "dipole_e_Å": 0.36, "positions_Å": "O149 4.02 8.86 16.50; O164 6.37 6.99 17.45; O173 3.94 6.47 17.59; O175 6.29 9.42 18.17; Ti179 2.54 5.19 18.13; Ti181 4.75 8.18 18.14; O186 6.35 4.49 18.82; O189 3.43 9.20 18.86; O193 3.57 5.34 19.89; C194 4.39 6.13 20.44; C195 4.91 5.78 21.80; O196 4.85 7.19 19.91; H197 5.87 5.28 21.66; H198 4.22 5.11 22.30; H199 5.09 6.68 22.38; H200 5.72 3.86 19.21"}, {"state": "CH₃COOH", "formula": "C₂H₄O₂", "bonded_neighbours_Å": {"H1": "O2 0.97"}, "bader_charges_e": {"H1": 0.59, "O5": -1.23}}]}, "run_times": ["r²SCAN+rVV10 relaxation in our DFT code, with the learned potential PET-MAD choosing the steps, 5 runs (192 to 200 atoms): 122 to 378 s each on 16 vCPUs (AMD EPYC, Intel Xeon).", "r²SCAN+rVV10 single point in our DFT code, with a search for lower electronic states, 5 runs (192 to 200 atoms): 268 to 481 s each on 16 vCPUs (AMD EPYC, AMD EPYC 9755, Intel Xeon, Intel Xeon Platinum 8488C).", "search for low forms with the learned potential PET-MAD and D3(BJ), 4 runs (195 to 200 atoms): 2,716 to 7,698 s each on 16 vCPUs (AMD EPYC, Intel Xeon).", "search for low forms with the learned potential PET-MAD and D3(BJ) (192 atoms): 4,160 s on 32 vCPUs (AMD EPYC).", "rev-vdW-DF2 single point in our DFT code, with a search for lower electronic states, 2 runs (192 to 200 atoms): 115 to 201 s each on 16 vCPUs (AMD EPYC).", "RPBE single point in our DFT code, with a search for lower electronic states, 2 runs (192 to 200 atoms): 99 to 111 s each on 16 vCPUs (AMD EPYC, Intel Xeon).", "HSE06-D3(BJ) single point in our DFT code, with a search for lower electronic states (192 atoms): 30 s on one H200.", "ωB97M-V single point in our DFT code, with a search for lower electronic states (192 atoms): 55 s on one H200.", "HSE06-D3(BJ) single point in our DFT code, with a search for lower electronic states (200 atoms): 1,401 s on 16 vCPUs (Intel Xeon 6975P-C).", "a run of our DFT code that needed more memory (200 atoms): 1,647 s on 16 vCPUs (Intel Xeon).", "ωB97M-V single point in our DFT code, with a search for lower electronic states (200 atoms): 2,140 s on 32 vCPUs (AMD EPYC).", "search for a molecule's low forms with the learned potential OrbMol-v2 (8 atoms): 14 s on 8 vCPUs (Intel Xeon).", "r²SCAN+rVV10 relaxation of a molecule in our DFT code, with the learned potential OrbMol-v2 choosing the steps (8 atoms): 18 s on 16 vCPUs (AMD EPYC).", "r²SCAN+rVV10 single point of a molecule in our DFT code, with a search for lower electronic states (8 atoms): 40 s on 8 vCPUs (AMD EPYC).", "rev-vdW-DF2 single point of a molecule in our DFT code, with a search for lower electronic states (8 atoms): 25 s on 8 vCPUs (AMD EPYC).", "RPBE single point of a molecule in our DFT code, with a search for lower electronic states (8 atoms): 12 s on 8 vCPUs (AMD EPYC).", "HSE06-D3(BJ) single point of a molecule in our DFT code, with a search for lower electronic states (8 atoms): 28 s on 8 vCPUs (AMD EPYC).", "ωB97M-V single point of a molecule in our DFT code, with a search for lower electronic states (8 atoms): 117 s on 8 vCPUs (AMD EPYC)."]}